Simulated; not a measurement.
{"property": "adsorption energy", "adsorbate": "NH", "adsorbate_name": "imidogen", "adsorbate_formula": "HN", "surface": "Ru(0001), with a full layer of H in fcc hollows", "series": ["Adsorption of NHx on Ru(0001), with a full layer of H in fcc hollows, changing the number of H", "Adsorption of NH on Ru(0001), changing how the surface is ended"], "definition": "The energy of the slab with one adsorbate, less those of the relaxed clean slab and the free adsorbate, so that a negative one means binding. It has no zero-point, thermal or spin–orbit term.", "method": "Plane-wave PAW DFT, with a dipole correction and Gaussian smearing of 0.2 eV, extrapolated to none. r²SCAN+rVV10 relaxed the slabs at a cutoff of 570 eV with a shifted 2×2 mesh, and their energies are single points with a shifted 3×3 mesh. rev-vdW-DF2, vdW-DF2 and RPBE each relaxed the lowest structure and its references again, with no search of its own (so a looser form may be lower in it) and with the slab scaled to its own lattice, at 510 eV (570 for vdW-DF2). The free adsorbate is in a box, at Γ with 0.01 eV of smearing. The DFT code's cutoffs are the middle of a smooth edge, and its single points have its search for lower electronic states. The slab's runs have no spin, and that with the adsorbate was tested for a magnetic state.", "slab": "The slab was cut from the bulk crystal, with 4 atomic layers. The lowest 2 are held at the bulk's places. Its cell has 64 Ru and 16 H, and one adsorbate on one side, which is 0.99 per nm².", "search": "The learned potential PET-MAD with D3 and another learned potential proposed poses from 208 starts and 24 further moves. DFT took a few steps in 11 trials, and went on to relax 4. The search was for the whole molecule, and didn't look for its reactions, whose products may lie much lower. Starts were put in contact, so a barrier may lie between the gas and a structure here.", "known_errors": "This sort of face wasn't checked against measurements. On others r²SCAN+rVV10 mostly bound small adsorbates too strongly, with mean errors of 23% for atoms, radicals and CO on bare metals, 31% for other molecules there and 41% on bare conducting compounds. Against the RPA on its own structures, on Cu, Ru, Mo and TiN, r²SCAN+rVV10 bound molecules more strongly by 0.42 eV on average (44%, in 38 cases), and atoms and radicals by 0.45 eV (12%, in 17). rev-vdW-DF2 did so by 21% and 13%. In 70 random cases, two searches that were at least as thorough as this one differed by over 0.05 eV in five (by up to 1.2 eV, or about 50%), and in a sixth only one of them found a minimum with the molecule whole. So a lower structure is missed in a few per cent or more. In 25 cases, 1.3 to 2 times the area moved the energy by 0.02 eV on average (1%), and 0.19 at most. On ten metallic faces two more held layers moved CO's and O's energies by 0.06 eV on average (2%), and by 0.13 at most.", "adsorption_energy_eV": {"r²SCAN+rVV10": -3.88, "rev-vdW-DF2": -4.07, "vdW-DF2": -3.39, "RPBE": -3.42}, "agreement": "The 4 functionals agree on the sign. They span 0.68 eV, or 18% of r²SCAN+rVV10's value.", "lower_product_from_another_start": {"about": "So in r²SCAN+rVV10 the whole adsorbate is at best metastable. The barrier to this wasn't calculated and may be high, and other products may lie lower.", "binding": "It has become NH2 (with H from the slab, bonded to the surface's Ru). Within the slab 3 Ru–H bonds opened.", "energy_from_the_same_zero_eV": {"r²SCAN+rVV10": -4.25, "rev-vdW-DF2": -4.41, "vdW-DF2": -3.98, "RPBE": -3.81}}, "in_r²SCAN+rVV10": {"geometry": {"about": "A bond here is a distance within 0.4 Å of the sum of two covalent radii, or 0.3 Å with H.", "binding": "Its N is bonded to 3 Ru of the surface, in a hollow with no atom of the next layer beneath it. Within the slab 3 Ru–H bonds opened and 1 Ru–H bond formed.", "bonds_to_the_surface": {"adsorbate N to surface Ru (which had 3 H among its neighbours)": {"ang": [2.0, 2.0, 2.0], "bond_index_ICOBI": [0.59, 0.59, 0.59]}}, "height_of_its_lowest_N_over_the_outermost_Ru_ang": 1.36, "its_most_changed_bonds_free_and_adsorbed_ang": {"N–H": [[1.04, 1.015]]}, "largest_move_in_the_slab_but_for_H_ang": {"Ru": 0.13}, "shortest_distance_to_its_periodic_images_ang": 10.79}, "parts_of_the_energy_eV": {"straining_the_slab": 1.05, "straining_the_adsorbate": 0.02, "joining_the_two_in_those_shapes": -4.95}, "rVV10's_term_within_the_whole_eV": -0.15, "bader_charges_e": {"net_on_the_adsorbate's_atoms": -0.6, "at_its_closest_bonds_before_and_after": {"adsorbate N": [-0.32, -1.02], "surface Ru (which had 3 H among its neighbours)": [0.21, 0.37]}}, "dipole_of_the_free_adsorbate_debye": 1.52, "work_function_clean_and_covered_eV": [5.08, 4.7], "d_band_centre_of_the_clean_site_from_the_fermi_level_eV": {"Ru": -1.82}, "moments_muB": {"free_adsorbate": 2.0, "clean_slab": 0.0, "slab_with_the_adsorbate": 0.0, "of_which_on_the_adsorbate_by_hirshfeld": 0.0}, "vibrations": {"about": "Harmonic and unscaled. The slab is fixed. Modes against the surface are rough, and those under 100 cm⁻¹ aren't listed.", "free_per_cm": [3262], "adsorbed_per_cm": [3499, 739, 733, 629, 440, 438], "change_of_zero_point_energy_on_adsorption_eV": 0.2}, "other_relaxed_structures": [{"binding": "Its N is bonded to 3 Ru of the surface, in a hollow with an atom of the next layer beneath it. Within the slab 6 Ru–H bonds opened.", "closest_bonds": ["adsorbate N to surface Ru (which had 3 H among its neighbours), 1.99 Å", "adsorbate N to surface Ru (which had 3 H among its neighbours), 2.00 Å"], "energy_from_the_same_zero_eV": -3.22}], "structure": {"about": "In Å, from the slab's nearest atom, with z along the outward normal.", "cell_ang": [[10.788, 0.0, 0.0], [-5.394, 9.343, 0.0], [0.0, 0.0, 24.0]], "adsorbate": ["N 1.31 -0.76 1.30", "H 1.31 -0.76 2.32"], "nearest_atoms_of_the_slab": ["Ru 0.00 0.00 0.00", "Ru 1.29 -2.26 -0.02", "Ru 2.60 0.01 -0.02", "H 2.65 1.57 0.96", "H -0.04 -3.08 0.96", "H 3.99 -0.73 0.94", "H 2.63 -3.09 0.94", "H -1.39 -0.73 0.96", "H -0.06 1.57 0.96", "H 4.01 -2.32 1.65", "Ru 4.02 -2.32 0.06", "Ru -1.42 -2.33 -0.07", "Ru 1.30 2.40 -0.07", "Ru -0.04 -1.53 -2.18", "Ru 1.30 0.80 -2.18", "Ru 2.65 -1.53 -2.19"]}}, "as_the_other_functionals_relaxed_it": {"rev-vdW-DF2": {"lattice_longer_by_percent": 0.5, "bond_from_its_N_to_Ru_ang": 2.0}, "vdW-DF2": {"lattice_longer_by_percent": 3.6, "bond_from_its_N_to_Ru_ang": 2.05}, "RPBE": {"lattice_longer_by_percent": 1.4, "bond_from_its_N_to_Ru_ang": 2.01}}, "orbital_levels_from_the_vacuum_eV": {"about": "An empty level within 1.2 eV of the vacuum is left out.", "r²SCAN+rVV10": {"free_adsorbate": {"highest_filled": -8.48, "lowest_empty": -3.37}}}, "runs_below": "They are those on the slab with its adsorbate, and any that ran out of memory. The references' had like inputs, and are left out with their warnings. The first steps were stopped after six on purpose, which the DFT code can call a failure.", "run_times": ["relaxations with a learned potential, and not DFT (82 atoms): 12 s on one shared H100.", "search for poses with the learned potential PET-MAD-S 1.6.0 and D3 (82 atoms): 548 s on 16 vCPUs (AMD EPYC).", "r²SCAN+rVV10 first steps from several poses in the DFT code, 4 runs (82 atoms): 391 to 1,664 s each on 8 vCPUs (Intel Xeon).", "r²SCAN+rVV10 forces at displaced structures, for vibrations, in the DFT code (82 atoms): 978 s on 8 vCPUs (Intel Xeon).", "r²SCAN+rVV10 single point (82 atoms): 1,344 s on 16 vCPUs (Intel Xeon).", "r²SCAN+rVV10 single point, 2 runs (82 atoms): 326 to 382 s each on 8 vCPUs (AMD EPYC).", "rev-vdW-DF2 relaxation, 2 runs (82 atoms): 76 to 187 s each on 8 vCPUs (AMD EPYC, Intel Xeon).", "rev-vdW-DF2 single point, 2 runs (82 atoms): 96 to 202 s each on 8 vCPUs (AMD EPYC, Intel Xeon).", "vdW-DF2 relaxation, 2 runs (82 atoms): 136 to 158 s each on 8 vCPUs (AMD EPYC, Intel Xeon).", "vdW-DF2 single point, 2 runs (82 atoms): 73 to 107 s each on 8 vCPUs (AMD EPYC).", "RPBE relaxation, 2 runs (82 atoms): 71 to 81 s each on 8 vCPUs (AMD EPYC).", "RPBE single point, 2 runs (82 atoms): 65 to 150 s each on 8 vCPUs (AMD EPYC, Intel Xeon)."]}